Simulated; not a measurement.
{"property": "formation energy and charge levels of a defect in a 2D semiconductor or insulator", "host": "monolayer h-BN (honeycomb)", "formula": "BN", "defect": "O on a site of B beside S on a site of N", "symbol": "O_B–S_N", "series": ["Atoms on a site of B, beside S on a site of N, in monolayer h-BN, with what is put in changing", "Monolayers with O on the site of a cation beside S on the site of an anion, with the host changing"], "method": "Plane-wave PAW DFT in our DFT code, on a free-standing monolayer that repeats only in its plane, with no symmetry and no vibrations. r²SCAN+rVV10 made 90 rough relaxations in a cell of 50 sites at one k-point, from different sites, remade bonds, random moves and net spins, and from the lowest neutral shapes among 120 relaxations in a learned potential. The search had no starts from the learned potential PET-MAD. In 3,051 other cases its starts gave a neutral form over 0.1 eV (4% of a typical gap) below the other first starts' in 1.0%, and such a form of another defect in 2.4%. That test covered only neutral states. r²SCAN+rVV10 relaxed the lowest few at each charge in the main cell of 162 sites at Γ, and HSE06, which has no dispersion here, relaxed the lowest few of those, and each charge's shape at the next. r²SCAN+rVV10 also tried HSE06's lowest. rev-vdW-DF2 relaxed only r²SCAN+rVV10's lowest, or failing that HSE06's. Each of these three functionals has its own lattice, which is held. Forces were brought under 0.025 eV/Å. The charges from −2 to +2 were tried. The screened hybrid is a single point on HSE06's structure. It is r²SCAN with a share of exact exchange that follows the sheet's calculated screening, from 18% at short range to 100% at long range. Spin–orbit coupling is only in the values that name it, which are single points with any moment along the normal. Each listed charge's lowest state in the main cell was tested by our DFT code's search for lower electronic states. A charged cell is corrected to a lone defect by our own form of the dielectric-slab correction (after Komsa and others, Phys. Rev. X 4, 031044), with r²SCAN+rVV10's static polarisabilities and the far atoms' potentials. The large cell has 288 sites.", "lab_check_and_known_error": "This kind missed its lab check for levels, sites and ionisation energies, and passed it for the type of doping. The levels were measured by tunnelling in Mo and W dichalcogenides on substrates, while these sheets are free, and are themselves uncertain by 0.1 to 0.35 eV. With spin–orbit shifts added, HSE06's one-electron levels missed 21 measured depths by 0.30 eV on average (14% of the gap, against a mark of 10%), mostly by being shallower, and ordered 87% of clearly different pairs rightly. Its charge transition levels missed 12 by 0.29 eV (15%), the screened hybrid's by 0.27 (14%), and both ordered only 55% rightly. HSE06 had the measured type of doping in 24 of 26 cases, and the site, shape or spin in 10 of 14, some of them measured on thicker crystals, and two hosts' ionisation energies missed by 3% on average. Before doubtful measurements were set aside those were 25 of 29, 10 of 15 and, for three hosts, 6%. No formation energy was checked against a measurement. In r²SCAN+rVV10, and mostly in Mo and W dichalcogenides, a cell about twice as large moved formation energies and levels by 0.02 eV on average (under 1% of the mean energy or gap), though a shallow carrier's can move by 0.2. In that functional VASP repeated 49 formation energies to 0.02 eV on average (0.7% of their mean size), and 99 levels to under 0.01 eV (0.3% of the gap). In 59 cases from across this kind, a search with three times the starts found an HSE06 state that was over 0.1 eV lower (4% of a typical gap) at 10 of 195 charges, by up to 0.85 eV, though at none in a Mo or W dichalcogenide.", "definitions": "A defect counts as named while its guests stay near their sites and no other atom leaves its own by most of a bond. Other defects of the same atoms, such as swaps, weren't searched in full. Charge transition levels are thermodynamic, between the lowest shapes and spins found at each charge, and include the weakly screened energy of charging a sheet in vacuum. Of the band gaps, only the screened hybrid's and G₀W₀'s have that energy too, so a level just beyond another method's edge (a negative depth) can be inside a free sheet's gap. The screened hybrid's depths can be a few tenths of an eV too large, as its gap is mostly wider than G₀W₀'s and lacks spin–orbit coupling. A substrate or a dielectric would narrow the gap, and make donors and acceptors shallower. A carrier spreads over the cell if its mean weight on the outer half of the atoms is over 60% of that on all. A charge that is only such a carrier isn't counted, and a method that doesn't hold a charge has no value for its levels. A defect that is positive at mid-gap acts as a donor, and one that is negative as an acceptor, while a neutral one may still be a deep trap. There two charges are given where a level lies within 0.1 eV, and a neutral defect's spread carrier counts as given up. The screening length is 2π times the in-plane polarisability. One-electron levels are Kohn–Sham eigenvalues above that method's valence band, aligned by the far atoms with no charge correction. They're among the ten bands on either side of the last filled one, less those that spread over the cell. Without spin or spin–orbit coupling each holds two electrons. HSE06's solid reservoirs have r²SCAN+rVV10's cells, which are scaled to its own minimum unless they hold layers, chains or molecules. In a limit that is rich in one of the host's elements, the monolayer sets the other's, and no further compound is considered. A method in which the monolayer is unstable against its elements has no such limits. Heights count from the bent sheet, and nearest atoms are in Å from the defect's middle, with z along the normal. Moments are Hirshfeld's. A small v is a vacancy.", "notes": ["In HSE06 at the charges +1 and -1 the O is bonded only to the S, so the pair's name fits poorly there.", "The bottom of this sheet's conduction band is a weakly bound state near the vacuum level, so depths from it are less sure.", "In HSE06 and r²SCAN+rVV10 neutral O_B–S_N is metastable, since the same atoms are lower as another defect, which is described at the end. No barrier between them was calculated, and no other neutral value is of that form.", "O_B–S_N(-1) bends or strains the whole cell, so its energy depends on the cell's size.", "O_B–S_N(-2) bends or strains the whole cell, so its energy depends on the cell's size.", "At the charge +2, HSE06 didn't hold a further hole at the defect, though a run held it with the same atoms as another defect.", "In HSE06 the charge -2 is stable over less than 0.15 eV, which is within the method's error."], "host_values": {"lattice_constants_Å": {"HSE06": [2.495], "r²SCAN+rVV10": [2.499], "rev-vdW-DF2": [2.509]}, "bonds_in_HSE06_Å": {"B–N": [1.44]}, "band_gap_eV": {"HSE06": 5.67, "screened hybrid": 7.72, "r²SCAN+rVV10": 5.21, "rev-vdW-DF2": 4.36, "r²SCAN+rVV10 with spin–orbit coupling": 5.21, "G₀W₀ from r²SCAN, on HSE06's structure": 7.34}, "valence_band_from_the_vacuum_eV": {"HSE06": -6.57, "screened hybrid": -7.85, "r²SCAN+rVV10": -6.04, "rev-vdW-DF2": -5.97, "r²SCAN+rVV10 with spin–orbit coupling": -6.04}, "static_screening_length_in_r²SCAN+rVV10_Å": 8.6, "formation_energy_eV_per_formula_unit": {"HSE06": -2.67, "r²SCAN+rVV10": -2.69, "rev-vdW-DF2": -2.55}}, "formation_energy_when_neutral_eV": {"caution": "Some of these results are doubtful; see the notes after them.", "from O₂ gas, α-S, α-B and N₂ gas": {"HSE06": 7.09, "r²SCAN+rVV10": 7.07, "rev-vdW-DF2": 6.7, "r²SCAN+rVV10 in the large cell": 7.07}, "on the two limits": "They are lower bounds, since a guest's own compounds with the host's elements may form first, which can raise them by several eV.", "B-rich, with O from O₂ gas and S from α-S": {"HSE06": 4.42, "r²SCAN+rVV10": 4.39, "rev-vdW-DF2": 4.15}, "N-rich, with O from O₂ gas and S from α-S": {"HSE06": 4.42, "r²SCAN+rVV10": 4.39, "rev-vdW-DF2": 4.15}, "notes_on_the_results": {"caution": ["At the charge 0 the same atoms were 4.4 eV lower as another defect, in HSE06, which isn't counted. The defect bends or strains the whole cell, so its energies depend on the cell's size, and a substrate would change them."]}}, "energy_to_part_it_into_its_two_neutral_defects_eV": {"HSE06": 5.87, "r²SCAN+rVV10": 5.65, "rev-vdW-DF2": 5.52}, "charge_with_the_Fermi_level_at_mid_gap": {"HSE06": "0", "screened hybrid": "0", "r²SCAN+rVV10": "0", "rev-vdW-DF2": "0"}, "charges_stable_within_the_gap": {"HSE06": [0, -1, -2], "screened hybrid": [1, 0, -1, -2]}, "charge_transition_levels": [{"transition": "(+1/0)", "caution": "Some of these results are doubtful; see the notes after them.", "from_the_vacuum_eV": {"HSE06": -6.58, "screened hybrid": -6.52, "r²SCAN+rVV10": -6.35, "rev-vdW-DF2": -6.65, "r²SCAN+rVV10 with spin–orbit coupling": -6.35, "r²SCAN+rVV10 in the large cell": -6.35}, "above_the_valence_band_eV": {"HSE06": -0.02, "screened hybrid": 1.32, "r²SCAN+rVV10": -0.31, "rev-vdW-DF2": -0.67, "r²SCAN+rVV10 with spin–orbit coupling": -0.31, "r²SCAN+rVV10 in the large cell": -0.31}, "below_the_conduction_band_eV": {"HSE06": 5.68, "screened hybrid": 6.4, "r²SCAN+rVV10": 5.51, "rev-vdW-DF2": 5.04, "r²SCAN+rVV10 with spin–orbit coupling": 5.52, "r²SCAN+rVV10 in the large cell": 5.51}, "notes_on_the_results": {"caution": ["At the charge +1 the same atoms were 4.7 eV lower as another defect, in r²SCAN+rVV10's rough search, which isn't counted. At the charge 0 the same atoms were 4.4 eV lower as another defect, in HSE06, which isn't counted."]}}, {"transition": "(0/-1)", "caution": "Some of these results are doubtful; see the notes after them.", "from_the_vacuum_eV": {"HSE06": -1.32, "screened hybrid": -1.44, "r²SCAN+rVV10": -1.67, "rev-vdW-DF2": -1.83, "r²SCAN+rVV10 with spin–orbit coupling": -1.66, "r²SCAN+rVV10 in the large cell": -1.65}, "above_the_valence_band_eV": {"HSE06": 5.25, "screened hybrid": 6.4, "r²SCAN+rVV10": 4.38, "rev-vdW-DF2": 4.14, "r²SCAN+rVV10 with spin–orbit coupling": 4.38, "r²SCAN+rVV10 in the large cell": 4.39}, "below_the_conduction_band_eV": {"HSE06": 0.42, "screened hybrid": 1.32, "r²SCAN+rVV10": 0.83, "rev-vdW-DF2": 0.22, "r²SCAN+rVV10 with spin–orbit coupling": 0.83, "r²SCAN+rVV10 in the large cell": 0.81}, "notes_on_the_results": {"caution": ["At the charge 0 the same atoms were 4.4 eV lower as another defect, in HSE06, which isn't counted. At the charge -1 the same atoms were 3.7 eV lower as another defect, in r²SCAN+rVV10's rough search, which isn't counted."]}}, {"transition": "(-1/-2)", "caution": "Some of these results are doubtful; see the notes after them.", "from_the_vacuum_eV": {"HSE06": -0.99, "screened hybrid": -0.97, "r²SCAN+rVV10": -0.82, "rev-vdW-DF2": -1.14, "r²SCAN+rVV10 with spin–orbit coupling": -0.82, "r²SCAN+rVV10 in the large cell": -0.87}, "above_the_valence_band_eV": {"HSE06": 5.58, "screened hybrid": 6.88, "r²SCAN+rVV10": 5.22, "rev-vdW-DF2": 4.84, "r²SCAN+rVV10 with spin–orbit coupling": 5.22, "r²SCAN+rVV10 in the large cell": 5.18}, "below_the_conduction_band_eV": {"HSE06": 0.09, "screened hybrid": 0.84, "r²SCAN+rVV10": -0.01, "rev-vdW-DF2": -0.47, "r²SCAN+rVV10 with spin–orbit coupling": -0.01, "r²SCAN+rVV10 in the large cell": 0.03}, "notes_on_the_results": {"caution": ["At the charge -1 the same atoms were 3.7 eV lower as another defect, in r²SCAN+rVV10's rough search, which isn't counted. At the charge -2 the same atoms were 0.8 eV lower as another defect, in r²SCAN+rVV10's rough search, which isn't counted."]}}], "agreement_of_the_methods": "HSE06, r²SCAN+rVV10 and rev-vdW-DF2 agree on the sign of the formation energy from the elements, and span 0.39 eV, or 6% of the largest. HSE06, screened hybrid, r²SCAN+rVV10 and rev-vdW-DF2 agree on its charge at mid-gap. From the vacuum, the 4 functionals' (+1/0) levels span 0.30 eV, or 5% of HSE06's gap. From the vacuum, the 4 functionals' (0/-1) levels span 0.51 eV, or 9% of HSE06's gap. From the vacuum, the 4 functionals' (-1/-2) levels span 0.32 eV, or 6% of HSE06's gap.", "states": [{"charge": 1, "method": "HSE06", "net_spin_μB": 1, "structure": "One O lies 1.83 Å along the normal and 0.66 Å sideways from a site of N, with 1 S at 1.46 Å. From it, that site's other neighbours are 2 B at 2.67 Å. One S lies 0.39 Å along the normal and 0.50 Å sideways from a site of B, with 1 O at 1.46 Å, 2 N at 1.72 Å and 2 B at 2.20 Å. The two sites are 1.44 Å apart. The sheet bends by 0.2 Å across the cell. The O and the S are 1.46 Å apart.", "largest_moments_μB": ["S 0.20", "B 0.19", "B 0.19", "O 0.15"], "Bader_charges_e": ["O -1.28", "S +1.80"], "one_electron_levels_in_the_gap_eV": {"HSE06": ["0.29: up, filled, 47% on B, 24% on N, 17% on S, 13% on O", "3.47: up, empty, 45% on B, 26% on S, 24% on N", "4.34: up, empty, 65% on B, 22% on N, 9% on S", "5.55: up, empty, 74% on B, 23% on N", "2.45: down, empty, 48% on B, 19% on N, 19% on S, 14% on O", "3.93: down, empty, 47% on B, 23% on S, 22% on N, 7% on O", "4.63: down, empty, 64% on B, 24% on N, 10% on S"], "r²SCAN+rVV10 with spin–orbit coupling": ["0.22: filled", "1.66: empty", "2.53: empty", "3.10: empty", "3.53: empty", "3.89: empty", "4.76: empty", "4.93: empty", "5.00 (×2): empty", "5.02 (×2): empty", "5.14 (×3): empty", "5.16: empty"]}, "charge_correction_eV": 0.84, "nearest_atoms": ["O -0.01 -0.13 1.92", "S 0.00 -0.41 0.49", "N 1.26 -1.53 0.14", "N -1.25 -1.53 0.13", "B -1.41 1.23 0.10", "B 1.42 1.23 0.12", "N -1.24 2.62 0.10", "N 1.25 2.62 0.11", "B 1.24 -3.01 0.13", "B -1.23 -3.01 0.12", "B 2.56 -0.91 0.06", "B -2.56 -0.91 0.04", "N -2.59 0.53 -0.01", "N 2.60 0.53 0.02", "B 0.00 3.36 0.11", "N 0.00 -3.73 0.15"], "next_states_found": [{"higher_by_eV": {"HSE06": 0.02}, "net_spin_μB": 1, "structure": "One O lies 0.33 Å along the normal and 0.11 Å sideways from a site of B, with 2 N at 1.37 Å. One S lies 1.43 Å along the normal and 0.07 Å sideways from a site of N, with 2 B at 1.84 Å. The two sites are 1.44 Å apart. The sheet bends by 0.6 Å across the cell. The O and the S are 2.65 Å apart."}]}, {"charge": 0, "method": "HSE06", "net_spin_μB": 0, "structure": "One O lies 0.64 Å along the normal and 0.14 Å sideways from a site of B, with 2 N at 1.43 Å. One S lies 1.38 Å along the normal from a site of N, with 2 B at 1.83 Å. The two sites are 1.44 Å apart. The sheet bends by 0.7 Å across the cell. The O and the S are 2.85 Å apart.", "Bader_charges_e": ["O -0.39", "S -1.23"], "one_electron_levels_in_the_gap_eV": {"HSE06": ["0.24: filled, 62% on S, 20% on N, 12% on B, 6% on O", "0.48: filled, 61% on N, 24% on O, 13% on B", "5.55: empty, 69% on B, 18% on N, 12% on S"], "r²SCAN+rVV10 with spin–orbit coupling": ["0.27 (×2): filled", "0.59 (×2): filled", "4.77 (×2): empty", "5.18 (×2): empty"]}, "nearest_atoms": ["O 0.00 -0.83 -0.54", "S 0.00 0.76 1.82", "N 1.20 -1.45 -0.09", "N -1.20 -1.45 -0.09", "B 1.32 1.54 0.82", "B -1.32 1.54 0.82", "B 2.41 -0.67 0.18", "B -2.41 -0.67 0.18", "B 1.23 -2.88 -0.17", "B -1.23 -2.88 -0.17", "N 2.45 0.76 0.40", "N -2.45 0.76 0.41", "N -1.25 2.95 0.53", "N 1.25 2.95 0.53", "N 0.00 -3.60 -0.30", "B 0.00 3.66 0.49"], "next_states_found": [{"higher_by_eV": {"HSE06": 0.82}, "net_spin_μB": 0, "structure": "One O lies 1.88 Å along the normal and 0.64 Å sideways from a site of N, with 1 S at 1.48 Å. From it, that site's other neighbours are 2 B at 2.63 Å. One S lies 0.41 Å along the normal and 0.71 Å sideways from a site of N, with 1 O at 1.48 Å, 2 N at 1.89 Å and 2 B at 1.96 Å. A site of B is empty, and around it N–N is 2.56 Å, against 2.50 Å in the perfect sheet. The two sites are 1.44 Å apart. The sheet bends by 0.2 Å across the cell. The O and the S are 1.48 Å apart."}, {"higher_by_eV": {"HSE06": 2.46}, "net_spin_μB": 2, "structure": "One O lies 1.69 Å along the normal from a site of B, with 1 S at 1.51 Å. From it, that site's other neighbours are 2 N at 2.48 Å. One S lies 1.30 Å along the normal from a site of N, with 1 O at 1.51 Å and 2 B at 1.86 Å. The two sites are 1.44 Å apart. The sheet bends by 0.5 Å across the cell. The O and the S are 1.50 Å apart."}]}, {"charge": -1, "method": "HSE06", "net_spin_μB": 1, "structure": "One O lies 2.30 Å along the normal and 0.29 Å sideways from a site of B, with 1 S at 1.48 Å. From it, that site's other neighbours are 2 N at 2.99 Å. One S lies 1.48 Å along the normal and 0.21 Å sideways from a site of N, with 1 O at 1.48 Å and 2 B at 1.86 Å. The two sites are 1.45 Å apart. The sheet bends by 0.6 Å across the cell. The O and the S are 1.49 Å apart.", "largest_moments_μB": ["N 0.41", "N 0.41"], "Bader_charges_e": ["O -1.31", "S +0.12"], "one_electron_levels_in_the_gap_eV": {"HSE06": ["0.11: up, filled, 85% on N, 15% on B", "0.43: up, filled, 40% on N, 32% on O, 19% on B, 8% on S", "0.87: up, filled, 76% on N, 14% on B, 5% on S", "0.93: up, filled, 63% on N, 20% on B, 14% on O", "1.35 (×2): up, filled, 50% on N, 22% on O, 16% on B, 12% on S", "0.13: down, filled, 85% on N, 15% on B", "0.46: down, filled, 39% on O, 32% on N, 20% on B, 10% on S", "0.99: down, filled, 75% on N, 15% on B, 5% on O", "1.15: down, filled, 68% on N, 22% on B, 8% on O", "1.28: down, filled, 32% on N, 29% on O, 23% on S, 17% on B", "1.59: down, filled, 66% on N, 16% on B, 15% on O", "4.39: down, empty, 84% on N, 15% on B"], "r²SCAN+rVV10 with spin–orbit coupling": ["0.14 (×2): filled", "0.51: filled", "0.56: filled", "0.89: filled", "0.97: filled", "1.01: filled", "1.19 (×2): filled", "1.44: filled", "1.55 (×2): filled", "3.45: empty", "5.04 (×2): empty"]}, "charge_correction_eV": 0.96, "nearest_atoms": ["O 0.00 -0.56 2.61", "S 0.00 0.81 2.03", "N 1.26 -1.58 0.10", "N -1.26 -1.58 0.09", "B -1.34 1.36 0.86", "B 1.35 1.36 0.87", "B -2.43 -0.86 0.30", "B 2.43 -0.86 0.31", "B 1.23 -2.97 0.04", "B -1.23 -2.97 0.03", "N -2.49 0.60 0.52", "N 2.50 0.60 0.53", "N -1.25 2.78 0.56", "N 1.26 2.78 0.57", "N 0.00 -3.73 -0.02", "B 0.00 3.49 0.50"], "next_states_found": [{"higher_by_eV": {"HSE06": 0.04}, "net_spin_μB": 1, "structure": "One O lies 1.92 Å along the normal and 0.65 Å sideways from a site of B, with 1 S at 1.50 Å. From it, that site's other neighbours are 2 N at 2.66 Å. One S lies 0.44 Å along the normal and 0.55 Å sideways from a site of N, with 1 O at 1.50 Å, 2 B at 1.87 Å and 2 N at 2.09 Å. The two sites are 1.45 Å apart. The sheet bends by 0.7 Å across the cell. The O and the S are 1.50 Å apart."}, {"higher_by_eV": {"HSE06": 0.12}, "net_spin_μB": 1, "structure": "One O lies 0.87 Å along the normal and 0.92 Å sideways from a site of B, with 1 N at 1.45 Å and 1 B at 1.57 Å. From it, that site's other neighbours are 1 N at 2.91 Å. One S lies 1.45 Å along the normal from a site of N, with 2 B at 1.81 and 2.04 Å. The two sites are 1.44 Å apart. The sheet bends by 0.7 Å across the cell. The O and the S are 2.66 Å apart."}]}, {"charge": -2, "method": "HSE06", "net_spin_μB": 0, "structure": "One O lies 0.79 Å along the normal and 0.96 Å sideways from a site of B, with 1 N at 1.45 Å and 1 B at 1.55 Å. From it, that site's other neighbours are 1 N at 2.76 Å. One S lies 1.62 Å along the normal and 0.35 Å sideways from a site of N, with 2 B at 1.82 and 2.00 Å. The two sites are 1.44 Å apart. The sheet bends by 0.8 Å across the cell. The O and the S are 2.79 Å apart.", "Bader_charges_e": ["O -0.90", "S -1.21"], "one_electron_levels_in_the_gap_eV": {"HSE06": ["0.13: filled, 77% on N, 20% on B", "0.23: filled, 61% on N, 21% on B, 18% on S", "0.27: filled, 67% on N, 21% on B, 9% on S", "0.53: filled, 77% on N, 17% on B, 5% on O", "0.69: filled, 76% on N, 18% on B", "1.22: filled, 52% on N, 18% on B, 15% on O, 14% on S", "1.96: filled, 62% on N, 20% on B, 18% on S", "2.37: filled, 46% on N, 22% on O, 17% on S, 16% on B", "2.66: filled, 36% on N, 32% on S, 16% on O, 15% on B", "3.27: filled, 58% on N, 27% on S, 13% on B"], "r²SCAN+rVV10 with spin–orbit coupling": ["0.17 (×2): filled", "0.25 (×2): filled", "0.33 (×2): filled", "0.57 (×2): filled", "0.72 (×2): filled", "1.28 (×2): filled", "1.96 (×2): filled", "2.35 (×2): filled", "2.68 (×2): filled", "3.35 (×2): filled"]}, "charge_correction_eV": 3.74, "nearest_atoms": ["O 0.47 -0.28 -0.37", "S -0.11 0.81 2.13", "B 1.03 0.89 0.48", "N 1.24 -1.47 -0.04", "N -1.50 -1.75 0.87", "B -1.52 1.25 1.08", "B 2.47 -0.95 0.43", "B 1.01 -2.92 0.03", "N 1.03 2.44 0.06", "N 2.44 0.44 0.70", "B -1.48 -3.03 0.41", "N -1.46 2.58 0.43", "B -2.66 -1.03 0.80", "N -2.73 0.47 0.90", "N -0.20 -3.73 0.06", "B -0.18 3.21 0.16"], "next_states_found": [{"higher_by_eV": {"HSE06": 0.55}, "net_spin_μB": 0, "structure": "One O lies 2.38 Å along the normal and 0.45 Å sideways from a site of B, with 1 S at 1.48 Å. From it, that site's other neighbours are 2 N at 2.87 and 3.30 Å. One S lies 1.47 Å along the normal and 0.25 Å sideways from a site of N, with 1 O at 1.48 Å and 2 B at 1.87 Å. The two sites are 1.44 Å apart. The sheet bends by 0.7 Å across the cell. The O and the S are 1.48 Å apart."}]}], "lowest_neutral_shapes_of_the_search": [{"method": "r²SCAN+rVV10, roughly, in the small cell", "above_the_lowest_eV": 0.0, "net_spin_μB": 0, "structure": "One O lies 0.67 Å along the normal and 0.15 Å sideways from a site of B, with 2 N at 1.46 Å. One S lies 1.36 Å along the normal from a site of N, with 2 B at 1.83 Å. The two sites are 1.45 Å apart. The sheet bends by 0.5 Å across the cell. The O and the S are 2.83 Å apart."}, {"method": "r²SCAN+rVV10, roughly, in the small cell", "above_the_lowest_eV": 0.69, "net_spin_μB": 0, "structure": "One O lies 1.90 Å along the normal and 0.61 Å sideways from a site of N, with 1 S at 1.49 Å. From it, that site's other neighbours are 2 B at 2.63 Å. One S lies 0.41 Å along the normal and 0.68 Å sideways from a site of N, with 1 O at 1.49 Å, 2 N at 1.94 Å and 2 B at 1.95 Å. A site of B is empty, and around it N–N is 2.59 Å, against 2.50 Å in the perfect sheet. The two sites are 1.44 Å apart. The sheet bends by 0.2 Å across the cell. The O and the S are 1.48 Å apart."}, {"method": "r²SCAN+rVV10, roughly, in the small cell", "above_the_lowest_eV": 1.48, "net_spin_μB": 0, "structure": "One O lies 0.69 Å along the normal and 0.89 Å sideways from a site of N, with 1 B at 1.47 Å and 1 N at 1.53 Å. From it, that site's other neighbours are 1 B at 2.83 Å. One S lies 1.44 Å along the normal and 0.81 Å sideways from a site of B, with 1 N at 1.79 Å and 1 B at 1.92 Å. From it, that site's other neighbours are 1 N at 3.14 Å. The two sites are 1.44 Å apart. The sheet bends by 0.7 Å across the cell. The O and the S are 2.66 Å apart."}], "the_same_neutral_atoms_as_another_defect": {"lower_by_eV": {"HSE06": 4.37, "r²SCAN+rVV10": 4.33}, "method": "HSE06", "net_spin_μB": 0, "structure": "One O lies 0.43 Å along the normal and 0.14 Å sideways from a site of N, with 2 B at 1.38 Å. One S lies 1.25 Å along the normal and 0.23 Å sideways from a site of B, with 2 N at 1.70 Å. The two sites are 1.44 Å apart. The sheet bends by 0.5 Å across the cell. The O and the S are 2.73 Å apart."}, "run_times": ["r²SCAN+rVV10 single point in our DFT code (50 atoms): 9 s on 4 vCPUs (AMD EPYC).", "r²SCAN+rVV10 rough relaxations of the search, up to eight in turn, in our DFT code, 18 runs (50 atoms): 45 to 1,405 s each on 4 vCPUs (AMD EPYC 9755).", "relaxations with a learned potential, and not DFT (50 atoms): 6 s on one shared H100.", "r²SCAN+rVV10 single point in our DFT code, 6 runs (162 atoms): 28 to 141 s each on 16 vCPUs (AMD EPYC, AMD EPYC 9755).", "r²SCAN+rVV10 relaxation in our DFT code, 11 runs (162 atoms): 156 to 984 s each on 16 vCPUs (AMD EPYC 9755, Intel Xeon 6975P-C).", "HSE06 single point in our DFT code (162 atoms): 16 s on one H200.", "HSE06 relaxation in our DFT code, 17 runs (162 atoms): 14 to 54 s each on one H100.", "r²SCAN+rVV10 search for a lower electronic state in our DFT code, 8 runs (162 atoms): 151 to 280 s each on 16 vCPUs (AMD EPYC 9755).", "HSE06 search for a lower electronic state in our DFT code, 8 runs (162 atoms): 28 to 77 s each on one H100.", "screened hybrid single point in our DFT code (162 atoms): 33 s on one H200.", "screened hybrid single point with a search for a lower electronic state in our DFT code, 4 runs (162 atoms): 40 to 88 s each on one H100.", "rev-vdW-DF2 single point in our DFT code (162 atoms): 27 s on 16 vCPUs (AMD EPYC).", "rev-vdW-DF2 relaxation with a search for a lower electronic state in our DFT code, 4 runs (162 atoms): 165 to 843 s each on 16 vCPUs (AMD EPYC 9755, Intel Xeon 6975P-C).", "r²SCAN+rVV10 spin–orbit single point in our DFT code (162 atoms): 14 s on one H200.", "r²SCAN+rVV10 spin–orbit single point with a search for a lower electronic state in our DFT code, 4 runs (162 atoms): 14 to 29 s each on one H100.", "r²SCAN+rVV10 single point in our DFT code (288 atoms): 11 s on one H200.", "r²SCAN+rVV10 relaxation in our DFT code, 4 runs (288 atoms): 18 to 71 s each on one H100."]}